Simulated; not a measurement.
{"formula": "Li2MgMnF6", "space_group": "R3", "property": "orbital make-up of the electronic states", "method": {"name": "r²SCAN+U (U = 1.7 eV on Mn), with Löwdin's projections of the states", "program": "our DFT code", "known_error": "In our tests on eleven compounds of Cr to Ni, VASP's U, which acts on other orbitals than our DFT code's, gave the d states 1 to 9 points more of the valence edge, in one made the lowest empty state another band's, and moved the d states' centre up by up to 0.4 eV and the anion's p down by up to 0.6 in the five where those were compared, while another choice of orbitals often changes a share by 10 to 60% of itself."}, "notes": ["Our DFT code projects the states on free atoms' orbitals, made orthogonal by Löwdin's method, and our own script averages over energy, so counts and shares are approximate.", "A shell's centre is the mean energy of the middle 80% of its filled states, over all its element's atoms, and its marks are the means around their 10% and 90% points. Its count includes its share of the bonds, so a formally empty shell has one too.", "What a shell has below the lowest energy that is counted, as in the 2s bands of N, O and F, is left out, so its count can be short.", "Energies are from the valence-band top, and states are counted down to −12 eV. A shell may have gaps between its marks, so its centre is a mean and needn't be a level. Weight in a distant band can pull a mark far out, and the centre too.", "The U lowers the filled states of the shell that it acts on and raises the empty ones, so these figures depend on its size.", "The shares of the highest filled and the lowest empty state are means over any states that are degenerate with them. Those within 0.3 eV can differ, since a flatter band nearby can outweigh that state.", "The remaining notes are on the crystal's structure and ground state.", "In our tests on five chlorides and bromides, the gap in r²SCAN with a U was up to 1.5 eV too narrow. We have tested no fluoride, whose gap may be several eV too narrow.", "r²SCAN+U can choose the wrong magnetic order, or give one to a crystal that really has none."], "caution": "Some of these results are doubtful; see the notes after them.", "structure": {"cell": {"a": 5.105, "c": 13.91}, "sites": [["Li", "3a", 0, 0, 0], ["Li", "3a", 0, 0, 0.4947], ["Mg", "3a", 0, 0, 0.703], ["Mn", "3a", 0, 0, 0.2083], ["F", "9b", 0.0155, 0.307, 0.6093], ["F", "9b", 0.0187, 0.6717, 0.7716]], "relaxed_in": "r²SCAN+U (U = 1.7 eV on Mn)", "starting_structure": "a calculated one from the Alexandria database"}, "values": {"filled_shells": {"Mn 3d": {"electrons_per_atom": 5.1, "centre_eV": -1.56, "lower_mark_eV": -5.0, "upper_mark_eV": -0.1}, "F 2p": {"electrons_per_atom": 5.8, "centre_eV": -4.13, "lower_mark_eV": -5.5, "upper_mark_eV": -3.1}}, "shares_within_0.3_eV_of_the_valence_band_top_percent": {"Mn 3d": 71, "F 2p": 27, "the rest": 2}, "shares_within_0.3_eV_of_the_conduction_band_bottom_percent": {"F 2p": 3, "the rest": 97}, "shares_of_the_highest_filled_state_percent": {"Mn 3d": 69, "F 2p": 30, "the rest": 2}, "shares_of_the_lowest_empty_state_percent": {"F 2p": 2, "the rest": 98}, "other_spins_edge_below_the_valence_band_top_eV": 2.9, "other_spins_edge_above_the_conduction_band_bottom_eV": 0.61, "top_and_bottom_have_opposite_spins": false}, "ground_state": {"method": "r²SCAN+U", "program": "our DFT code", "energy_above_hull_meV_per_atom": 19, "magnetic_order": "ferromagnetic", "kind_of_order_is_decided_in_this_method": false}, "notes_on_the_results": {"notes": ["The rest of the states lies in shells that aren't named, such as most elements' outer s, or in no orbital, as between the atoms. At the conduction-band bottom it is so large that the named shells are a poor description. Most metals' empty p shells aren't projected on, so their neighbours' counts and shares take in part of that weight.", "The remaining notes are on the crystal's structure and ground state.", "The magnetic order is undecided, since the lowest states are too close to rank with confidence.", "The gap depends on the order: in r²SCAN+U and on the same k-points, another state, with opposed spins and no net moment, has a gap that is 0.31 eV wider."]}, "run_times": {"this_property": ["Our DFT code, r²SCAN+U single point with density of states (10 atoms, 6×6×6 k-mesh, 13×13×13 k-mesh for the density of states, spin-polarised): 74 s on 16 vCPUs (Intel Xeon)."]}}